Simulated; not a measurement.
{"formula": "Rb3Tl2Cl3F2", "space_group": "I4/mmm", "property": "spin–orbit splittings at the band edges", "method": {"name": "r²SCAN with spin–orbit coupling", "program": "dft", "known_error": "In our tests on 11 semiconductors with no atom heavier than tellurium, r²SCAN's split-off energies were typically 5% under the measured ones (in Carrier and Wei, arXiv:cond-mat/0403409), while its gaps are usually too narrow, and its spin splittings have had only one test against measurement (Sakano et al., arXiv:1205.3005)."}, "notes": ["The bands, and so the gap, were made self-consistent with spin–orbit coupling, with no atom moved.", "The crystal has an inversion, which with time reversal keeps every level twofold, so no band's spins are split.", "Coordinates of k are in the reciprocal axes of the conventional cell.", "The remaining notes are on the crystal's structure and ground state.", "Without spin–orbit coupling, the gap in r²SCAN+rVV10 of a halide of Tl or Pb is typically about 10% too narrow.", "With spin–orbit coupling a gap in r²SCAN+rVV10 is usually too narrow, so it needn't be nearer the real one than the gap without."], "values": {"r²SCAN_gap_without_the_coupling_eV": 4.29, "r²SCAN_gap_with_the_coupling_eV": 4.18, "valence_top_at": "zone-boundary point k = (0.5, 0.5, 0)", "conduction_bottom_at": "near k = (0.5, 0.03, 0.49)", "valence_spin_splitting_meV": 0, "valence_spin_splitting_coefficient_α_eV_Å": 0, "conduction_spin_splitting_meV": 0, "conduction_spin_splitting_coefficient_α_eV_Å": 0}, "structure": {"cell": {"a": 4.526, "c": 32.451}, "sites": [["Rb", "2a", 0, 0, 0], ["Rb", "4e", 0, 0, 0.398], ["Tl", "4e", 0, 0, 0.2121], ["Cl", "2b", 0, 0, 0.5], ["Cl", "4e", 0, 0, 0.0998], ["F", "4d", 0, 0.5, 0.25]], "relaxed_in": "r²SCAN+rVV10", "starting_structure": "a calculated one from the Alexandria database"}, "ground_state": {"method": "r²SCAN+rVV10", "program": "dft", "energy_above_hull_meV_per_atom": 82, "magnetic_order": "none"}, "notes_on_the_results": {"notes": ["Without the coupling, neither edge is a threefold level that lies clear of the other bands, so no split-off energy is given."]}, "run_times": {"this_property": ["r²SCAN single point, 2 runs (10 atoms): 11 s (25 k-points) and 11 s (128 k-points) on 4 vCPUs (Intel Xeon).", "r²SCAN single point with band energies, 3 runs (10 atoms, 25 k-points): from 15 s (bands at 11 k-points) to 24 s (bands at 50 k-points) on 4 vCPUs (Intel Xeon), summing to 61 s.", "r²SCAN+SOC single point with band energies (10 atoms, 25 k-points, with a search for the band edges over many further k-points): 11 s on 16 vCPUs (Intel Xeon).", "Together these used 8.5 vCPU-minutes."]}}